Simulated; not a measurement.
{"formula": "Zr3S", "space_group": "I-4", "property": "electric field gradients and quadrupole couplings", "method": {"name": "r²SCAN", "program": "dft", "known_error": "In our tests on 74 crystals, 83 quadrupole couplings of various elements lay typically 10% from the measured ones, and within 25% four times in five, though small ones can be far off."}, "notes": ["The gradients are for atoms at rest. Vzz is the tensor's principal value of largest size. A coupling is the size of eQVzz/h, for the isotope's tabulated quadrupole moment Q (Stone, IAEA, INDC(NDS)-0833, 2021). A site's number counts its element's sites in the structure's order."], "caution": "Some of these results are doubtful; see the notes after them.", "structure": {"cell": {"a": 10.881, "c": 5.266}, "sites": [["Zr", "8g", 0.0232, 0.1363, 0.2281], ["Zr", "8g", 0.0862, 0.6052, 0.0165], ["Zr", "8g", 0.1795, 0.7164, 0.5113], ["S", "8g", 0.0398, 0.2081, 0.7232]], "relaxed_in": "r²SCAN", "starting_structure": "a calculated one from the Alexandria database"}, "values": {"sites": {"Zr1": {"Vzz_1e21_V_per_m2": -8.42, "asymmetry": 0.49, "isotope": "91Zr", "quadrupole_coupling_size_MHz": 35.8, "highest_NQR_line_MHz": 10.3}, "Zr2": {"Vzz_1e21_V_per_m2": -5.04, "asymmetry": 0.63, "isotope": "91Zr", "quadrupole_coupling_size_MHz": 21.5, "highest_NQR_line_MHz": 6.03}, "Zr3": {"Vzz_1e21_V_per_m2": -5.76, "asymmetry": 0.59, "isotope": "91Zr", "quadrupole_coupling_size_MHz": 24.5, "highest_NQR_line_MHz": 6.94}, "S": {"Vzz_1e21_V_per_m2": 1.61, "asymmetry": 0.75, "Vzz_axis": "at 79° to its shortest bond (to Zr)", "isotope": "33S", "quadrupole_coupling_size_MHz": 2.7, "highest_NQR_line_MHz": 1.47}}}, "ground_state": {"method": "r²SCAN", "program": "dft", "energy_above_hull_meV_per_atom": 58, "magnetic_order": "none"}, "notes_on_the_results": {"notes": ["By Löwdin's projections, S's p orbital along the axis of Vzz holds 1.49 electrons, and the two across it 1.50 each on average. These counts move charge from anions to cations, so they compare only between sites with like neighbours, and to about 0.03 electron. In our tests an imbalance of under 0.2 electron followed the gradient poorly.", "At Zr1, Zr2 and Zr3, a coarser mesh of k-points may change the gradient by up to a quarter, or by 0.04 × 10²¹ V/m² where it is small.", "The remaining notes are on the crystal's structure and ground state.", "Another structure of this formula, one from Alexandria in space group Cmcm, lies 30 meV per atom below the crystal."]}, "run_times": {"this_property": ["r²SCAN single point with electric field gradients, 2 runs (16 atoms): 19 s (320 k-points) and 26 s (648 k-points) on 16 vCPUs (AMD EPYC).", "r²SCAN single point (16 atoms, 320 k-points): 20 s on 16 vCPUs (AMD EPYC).", "Together these used 17 vCPU-minutes."]}}